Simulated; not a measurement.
{"material": "amorphous SiO₂/largely crystalline HfO₂ with an oxide layer of 75% Sn and 25% Tm", "family": "dipole layers between amorphous silica and largely crystalline hafnia", "design": {"dopant": "Sn", "codopant": "Tm", "share": 25}, "added_cations_1e14_per_cm2": {"Sn": 5.44, "Tm": 1.81}, "method": "Learned potentials made this structure. NEP89 quenched the two films, and PET-MAD relaxed them, and then, with every mass set to 25 u, melted the middle of the stack at 5000 K, held it at 3200 K for 4.5 ps, cooled it to 1400 K in 9 ps and then to 100 K, and relaxed it. r²SCAN in our DFT code at 500 eV (PAW, Γ point, dipole correction) then relaxed it for up to 12 steps, towards 0.12 eV/Å. Atoms tagged 0 stayed where the potentials put them, and those tagged 2 moved as one body. The undoped stacks' and crystalline oxides' values were calculated beforehand in our DFT code, with the same PAW files. A threshold shift is the vacuum step of a blank, which is the same stack with a layer of HfO₂, less this stack's. The learned potential is poor for open 4f shells, so it melted Lu in place of Tm, and only the DFT relaxation tells the two apart. There Tm is trivalent, with its 4f electrons held in the core, so their levels are left out of the gap.", "check_against_measurements": "This method missed its check: for six elements, differences between mean shifts were 0.32 V off, where 0.25 was allowed and predicting no change gives 0.44. That supports a large change's direction, and not its size. The other quantities are unchecked. No measured shift was compared for Sn. No measured shift was compared for Tm.", "limits": "There is no silicon channel, gate metal or fixed charge, and the layer was put at the interface by hand. The potentials have no explicit long-range electrostatics. PET-MAD's energies favour large dipoles more than r²SCAN's do, so it probably exaggerates differences between layers. The slab's free faces can set its gap. The melt's height is fixed by an assumed volume for each oxide, which the added thickness mostly repeats.", "note": "This is one small glass. Its step scatters from glass to glass by 0.6 to 1.2 V, depending on the layer, so only the mean of many is a prediction. A state's shares are as our DFT code divides it among the atoms, and another division would give other shares.", "caution": "Some of these results are doubtful; see the notes after them.", "zero_of_the_shifts": "The blank only adds HfO₂ to HfO₂, which should shift nothing, yet its vacuum step lies 0.26 ± 0.05 V from that of the stack with no layer, for an unknown cause. So the zero of these shifts is unsure by about that much, and those from the blank were mostly more negative than the measured ones. This layer's mean shift is negative from the blank and positive from the stack with no layer, so the calculation doesn't show which way it moves a threshold.", "threshold_shift_of_all_cells_V": {"mean": -0.07, "standard_error": 0.075, "cells": 117, "mean_from_the_stack_with_no_layer": 0.19}, "r2SCAN": {"vacuum_step_hafnia_less_silica_eV": -2.164, "slab_gap_eV": 2.372, "highest_filled_state_shares": {"Si": 0.02, "O": 0.96, "Hf": 0.0, "Sn": 0.0, "Tm": 0.01}, "lowest_empty_state_shares": {"Si": 0.02, "O": 0.56, "Hf": 0.1, "Sn": 0.31, "Tm": 0.01}, "threshold_shift_V": 0.768, "largest_force_left_eV_per_angstrom": 0.088, "dopants": {"Sn": {"effective_coordination_number": 4.69, "oxygen_bond_angstrom": 2.016, "share_of_its_oxygens_on_Si": 0.52, "share_of_its_oxygens_on_Hf": 0.44}, "Tm": {"effective_coordination_number": 4.87, "oxygen_bond_angstrom": 2.19, "share_of_its_oxygens_on_Si": 0.8, "share_of_its_oxygens_on_Hf": 0.0}}, "Si_O_Si_bridges": 37, "oxygens_on_one_Si": 22, "O_O_bonds": 0}, "structure_from_the_learned_potentials": {"cell_angstrom": [10.5, 10.5, 29.0], "elements": "Si O O Si O O O O O O O O O O Si O O O O Si O Si O Si O O O Si O O Si O Si Si O O O O O Si O O Si Si Si Si Si O O O O O O Si Si O O O Si Si Si Si O O O O O O Si Si O O O O Hf O O Hf Hf O O Hf O O O O O Hf Hf O O Hf Hf O O Hf O O O O O Hf O O O Hf Hf Hf O O Hf O O O Hf O O O O O O O O Hf O Hf Hf Hf Hf O O O O O O O O Hf Hf Hf Hf O O O Sn O O O Sn Sn Sn O Tm O O O Sn Tm O O O O O O O Sn O", "tags": "10011111001101001000000010101101100110010001010000011001001111001111100122122122222111111222112121112121222112121222112211221121211122121222111111111111111111111111111", "positions_angstrom": [[5.592, 5.659, 9.685], [6.033, 1.217, 6.14], [3.886, 8.082, 8.456], [2.54, 6.797, 14.589], [7.622, 0.266, 15.044], [9.554, 7.278, 10.822], [0.007, 0.638, 9.218], [6.864, 4.975, 10.421], [4.447, 2.524, 7.866], [1.002, 2.716, 5.103], [1.4, 5.998, 15.477], [8.388, 2.232, 11.604], [8.086, 0.843, 7.826], [1.403, 7.782, 9.552], [3.244, 1.565, 8.396], [6.092, 9.52, 7.672], [2.022, 8.01, 13.69], [9.304, 9.105, 7.875], [6.905, 5.936, 5.868], [1.547, 9.244, 5.707], [5.449, 5.414, 8.119], [9.769, 4.477, 8.336], [0.288, 3.91, 7.235], [2.596, 6.413, 5.83], [9.329, 9.857, 12.687], [10.462, 9.365, 5.428], [8.293, 10.07, 10.165], [6.982, 0.121, 6.842], [3.296, 5.671, 13.671], [4.188, 5.325, 10.422], [2.14, 1.703, 5.718], [5.988, 7.232, 9.812], [5.691, 8.275, 10.999], [4.805, 9.402, 8.643], [7.857, 9.764, 5.774], [9.091, 3.376, 9.277], [4.52, 7.828, 11.979], [8.753, 5.523, 7.645], [1.642, 5.239, 5.232], [6.357, 10.376, 14.029], [5.622, 3.816, 5.967], [9.032, 7.354, 5.811], [8.516, 5.862, 6.081], [8.082, 9.714, 11.712], [4.952, 2.414, 6.316], [1.088, 1.177, 10.376], [9.152, 8.893, 6.239], [4.192, 6.049, 5.81], [2.104, 0.169, 5.166], [2.278, 7.878, 5.125], [9.487, 4.816, 5.22], [2.53, 1.748, 9.81], [1.41, 0.042, 11.436], [5.515, 5.344, 6.483], [2.284, 7.912, 8.207], [5.293, 9.619, 10.193], [2.138, 6.531, 7.385], [2.01, 1.713, 7.354], [9.101, 10.456, 8.797], [3.871, 0.828, 15.252], [0.475, 6.635, 10.287], [9.443, 3.178, 10.877], [3.814, 0.082, 8.234], [1.738, 9.137, 7.31], [0.203, 5.428, 9.272], [0.418, 2.513, 11.008], [7.192, 8.286, 11.736], [6.95, 0.171, 12.536], [7.813, 4.829, 14.528], [0.465, 4.179, 5.645], [3.65, 2.209, 5.368], [5.136, 0.961, 14.251], [7.304, 10.113, 23.831], [2.056, 3.102, 23.848], [9.13, 8.455, 19.898], [2.057, 10.106, 23.836], [4.5, 6.599, 23.897], [5.422, 8.276, 19.447], [5.929, 3.102, 22.356], [9.744, 3.106, 23.894], [7.304, 3.109, 23.824], [0.684, 10.107, 22.364], [9.746, 6.609, 23.888], [9.557, 0.809, 17.237], [5.842, 9.554, 17.809], [9.593, 8.215, 17.913], [6.193, 3.114, 20.253], [5.709, 3.47, 16.879], [7.022, 4.875, 19.847], [2.056, 6.609, 23.846], [4.5, 3.097, 23.892], [0.686, 3.108, 22.373], [2.485, 3.102, 18.009], [5.924, 6.404, 20.312], [10.069, 4.856, 22.079], [5.374, 8.425, 16.185], [2.092, 8.354, 21.884], [4.037, 10.046, 16.256], [5.996, 10.185, 20.249], [9.507, 4.607, 11.637], [7.341, 8.356, 21.879], [8.295, 6.583, 17.514], [10.067, 8.358, 22.073], [8.806, 5.81, 19.612], [2.096, 4.859, 21.891], [8.599, 8.357, 23.461], [3.348, 1.349, 23.469], [7.171, 1.352, 19.731], [2.006, 5.014, 18.537], [7.342, 4.864, 21.875], [4.425, 0.552, 18.116], [4.499, 10.099, 23.895], [7.448, 7.849, 19.06], [9.745, 10.107, 23.887], [8.595, 1.357, 23.458], [7.339, 1.357, 21.873], [0.12, 9.618, 15.48], [3.783, 2.182, 19.074], [10.068, 1.36, 22.074], [4.813, 1.35, 22.073], [1.056, 3.124, 16.301], [0.08, 1.377, 14.109], [4.818, 4.853, 22.082], [3.348, 8.349, 23.47], [6.936, 4.84, 17.803], [3.272, 6.413, 17.699], [8.596, 4.856, 23.461], [2.075, 8.447, 19.636], [5.93, 10.103, 22.362], [0.8, 3.08, 19.665], [4.0, 2.021, 16.397], [9.94, 5.238, 17.521], [2.092, 1.362, 21.885], [4.816, 8.35, 22.079], [7.364, 5.673, 13.252], [7.306, 6.608, 23.84], [0.577, 9.903, 20.122], [0.687, 6.607, 22.37], [5.935, 6.603, 22.367], [3.351, 4.85, 23.475], [10.318, 1.185, 19.151], [6.224, 1.757, 17.903], [8.61, 5.837, 15.563], [0.528, 6.922, 20.212], [8.87, 9.58, 16.38], [6.593, 3.961, 15.175], [5.248, 7.068, 17.689], [1.379, 6.163, 11.537], [3.275, 6.32, 11.838], [0.765, 1.07, 15.925], [10.472, 4.677, 15.666], [1.888, 7.818, 17.823], [8.692, 1.634, 13.522], [7.515, 8.109, 16.277], [5.812, 8.916, 14.299], [3.613, 7.126, 19.608], [0.2, 5.053, 19.398], [0.944, 9.845, 13.296], [4.027, 4.434, 17.243], [8.788, 2.473, 19.441], [8.678, 10.381, 19.647], [3.665, 7.222, 15.742], [9.092, 3.736, 14.423], [2.408, 0.706, 14.649], [1.584, 1.139, 17.822], [8.162, 6.021, 11.473], [3.622, 9.676, 19.297]]}, "structure_after_r2SCAN": {"cell_angstrom": [10.5, 10.5, 29.0], "elements": "Si O O Si O O O O O O O O O O Si O O O O Si O Si O Si O O O Si O O Si O Si Si O O O O O Si O O Si Si Si Si Si O O O O O O Si Si O O O Si Si Si Si O O O O O O Si Si O O O O Hf O O Hf Hf O O Hf O O O O O Hf Hf O O Hf Hf O O Hf O O O O O Hf O O O Hf Hf Hf O O Hf O O O Hf O O O O O O O O Hf O Hf Hf Hf Hf O O O O O O O O Hf Hf Hf Hf O O O Sn O O O Sn Sn Sn O Tm O O O Sn Tm O O O O O O O Sn O", "tags": "10011111001101001000000010101101100110010001010000011001001111001111100122122122222111111222112121112121222112121222112211221121211122121222111111111111111111111111111", "positions_angstrom": [[5.66, 5.634, 9.682], [6.033, 1.217, 6.14], [3.886, 8.082, 8.456], [2.517, 6.773, 14.646], [7.575, 0.241, 15.107], [9.631, 7.255, 10.937], [0.001, 0.617, 9.239], [6.983, 4.995, 10.371], [4.447, 2.524, 7.866], [1.002, 2.716, 5.103], [1.416, 5.92, 15.553], [8.396, 2.198, 11.606], [8.086, 0.843, 7.826], [1.41, 7.783, 9.558], [3.244, 1.565, 8.396], [6.092, 9.52, 7.672], [1.944, 7.991, 13.798], [9.304, 9.105, 7.875], [6.905, 5.936, 5.868], [1.547, 9.244, 5.707], [5.449, 5.414, 8.119], [9.769, 4.477, 8.336], [0.288, 3.91, 7.235], [2.596, 6.413, 5.83], [9.281, 9.892, 12.722], [10.462, 9.365, 5.428], [8.28, 10.07, 10.18], [6.982, 0.121, 6.842], [3.305, 5.681, 13.711], [4.32, 5.228, 10.505], [2.14, 1.703, 5.718], [5.991, 7.218, 9.818], [5.693, 8.261, 10.998], [4.805, 9.402, 8.643], [7.857, 9.764, 5.774], [9.113, 3.367, 9.287], [4.522, 7.807, 11.985], [8.753, 5.523, 7.645], [1.642, 5.239, 5.232], [6.314, 10.348, 14.086], [5.622, 3.816, 5.967], [9.032, 7.354, 5.811], [8.516, 5.862, 6.081], [8.044, 9.735, 11.729], [4.952, 2.414, 6.316], [1.089, 1.154, 10.387], [9.152, 8.893, 6.239], [4.192, 6.049, 5.81], [2.104, 0.169, 5.166], [2.278, 7.878, 5.125], [9.487, 4.816, 5.22], [2.532, 1.72, 9.818], [1.386, 0.037, 11.48], [5.515, 5.344, 6.483], [2.284, 7.912, 8.207], [5.29, 9.603, 10.198], [2.138, 6.531, 7.385], [2.01, 1.713, 7.354], [9.091, 10.45, 8.803], [3.83, 0.806, 15.346], [0.52, 6.623, 10.304], [9.454, 3.148, 10.884], [3.814, 0.082, 8.234], [1.738, 9.137, 7.31], [0.181, 5.437, 9.288], [0.43, 2.494, 11.021], [7.186, 8.293, 11.753], [6.9, 0.16, 12.592], [7.791, 4.823, 14.6], [0.465, 4.179, 5.645], [3.65, 2.209, 5.368], [5.088, 0.924, 14.333], [7.272, 10.086, 23.943], [2.024, 3.075, 23.96], [9.078, 8.429, 20.005], [2.025, 10.08, 23.948], [4.468, 6.572, 24.01], [5.374, 8.238, 19.532], [5.897, 3.075, 22.469], [9.712, 3.079, 24.006], [7.272, 3.082, 23.937], [0.652, 10.08, 22.477], [9.713, 6.582, 24.0], [9.487, 0.766, 17.36], [5.83, 9.536, 17.895], [9.542, 8.196, 18.033], [6.165, 3.094, 20.375], [5.68, 3.46, 16.969], [6.984, 4.852, 19.962], [2.024, 6.582, 23.959], [4.468, 3.07, 24.004], [0.654, 3.082, 22.486], [2.443, 3.069, 18.112], [5.881, 6.37, 20.426], [10.037, 4.83, 22.191], [5.334, 8.412, 16.267], [2.06, 8.328, 21.997], [4.009, 10.025, 16.351], [5.939, 10.176, 20.344], [9.528, 4.553, 11.691], [7.309, 8.33, 21.992], [8.235, 6.558, 17.612], [10.035, 8.331, 22.185], [8.771, 5.779, 19.705], [2.063, 4.832, 22.004], [8.567, 8.33, 23.574], [3.316, 1.323, 23.582], [7.13, 1.33, 19.843], [1.956, 4.986, 18.624], [7.31, 4.838, 21.988], [4.407, 0.52, 18.213], [4.467, 10.072, 24.007], [7.398, 7.816, 19.172], [9.713, 10.08, 24.0], [8.563, 1.33, 23.571], [7.307, 1.331, 21.985], [0.047, 9.601, 15.567], [3.726, 2.139, 19.174], [10.036, 1.333, 22.187], [4.78, 1.323, 22.185], [0.98, 3.099, 16.42], [0.034, 1.372, 14.204], [4.786, 4.826, 22.194], [3.316, 8.322, 23.582], [6.885, 4.838, 17.913], [3.221, 6.384, 17.774], [8.564, 4.83, 23.574], [2.033, 8.412, 19.725], [5.898, 10.076, 22.474], [0.755, 3.057, 19.781], [3.971, 1.998, 16.487], [9.9, 5.233, 17.611], [2.06, 1.335, 21.997], [4.784, 8.324, 22.192], [7.39, 5.642, 13.289], [7.274, 6.581, 23.953], [0.551, 9.886, 20.234], [0.654, 6.581, 22.482], [5.903, 6.576, 22.479], [3.319, 4.823, 23.587], [10.275, 1.155, 19.269], [6.186, 1.761, 18.018], [8.574, 5.828, 15.651], [0.497, 6.888, 20.319], [8.812, 9.563, 16.473], [6.554, 3.988, 15.266], [5.198, 7.063, 17.782], [1.472, 6.088, 11.498], [3.348, 6.244, 11.856], [0.698, 1.046, 16.02], [10.438, 4.662, 15.764], [1.84, 7.788, 17.916], [8.65, 1.619, 13.545], [7.474, 8.085, 16.371], [5.77, 8.891, 14.377], [3.556, 7.081, 19.698], [0.166, 5.031, 19.487], [0.896, 9.851, 13.356], [4.003, 4.401, 17.36], [8.746, 2.443, 19.537], [8.64, 10.353, 19.792], [3.633, 7.189, 15.816], [9.053, 3.72, 14.523], [2.355, 0.676, 14.772], [1.514, 1.113, 17.914], [8.224, 5.989, 11.516], [3.591, 9.628, 19.369]]}, "notes_on_the_results": {"known_limit": "Where our DFT code holds a lanthanide's 4f shell in the core, it uses pslibrary's PAW files with an added f projector. That projector was set by agreement with VASP, so a repeat in VASP isn't wholly independent. "}, "run_times": ["melt and quench of 2 cells with the learned potential PET-MAD, 64 runs (167 atoms): 2,134 to 5,450 s each on 4 vCPUs (AMD EPYC, Intel Xeon).", "r²SCAN relaxation in our DFT code, 127 runs (167 atoms): 148 to 1,973 s each on 16 vCPUs (AMD EPYC, Intel Xeon).", "HSE06 single point in our DFT code, 4 runs (167 atoms): 492 to 807 s each on 16 vCPUs (AMD EPYC)."]}